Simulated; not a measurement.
{"formula": "RbNiIrCl6", "space_group": "P312", "property": "effective masses", "method": {"name": "r²SCAN+U+rVV10 without spin–orbit coupling or phonons, as the bare bands' conductivity masses, averaged over each edge's carriers at 300 K", "program": "The DFT code and BoltzTraP2 26.3.1"}, "notes": ["A carrier's mass is the harmonic mean over directions.", "The distance to the next band is the least at one k-point, among the states within 0.1 eV of the edge.", "A density-of-states mass is that of one band with both spins which would hold as many carriers.", "Spin–orbit coupling on its heavy atoms can change the masses markedly.", "The moments are held in their order, which a real crystal may have lost at 300 K. Another order, even of nearly the same energy, can halve or double a heavy mass.", "These masses can depend strongly on the U, and with the same U two codes differed by a quarter in one of our tests. Real carriers in such a crystal may hop as small polarons, which are left out.", "The remaining notes are on the crystal's structure and ground state.", "In our tests on five chlorides and bromides, the gap in r²SCAN with a U was up to 1.5 eV too narrow.", "With spin–orbit coupling a gap in r²SCAN+U+rVV10 is usually too narrow, so it needn't be nearer the real one than the gap without.", "r²SCAN+U+rVV10 can choose the wrong magnetic order, or give one to a crystal that really has none."], "caution": "Some of these results are doubtful; see the notes after them.", "structure": {"cell": {"a": 6.133, "c": 7.384}, "sites": [["Rb", "1a", 0, 0, 0], ["Ni", "1d", "1/3", "2/3", 0.5], ["Ir", "1f", "2/3", "1/3", 0.5], ["Cl", "6l", 0.363, 0.0072, 0.6805]], "relaxed_in": "r²SCAN+U+rVV10 (U = 2.4 eV on Ni)", "starting_structure": "a calculated one from the Alexandria database"}, "values": {"electron_mass_mₑ": 25, "electron_masses_by_direction_mₑ": {"in the ab plane": 33, "along c": 17}, "electron_density_of_states_mass_mₑ": 12, "effective_density_of_conduction_states_at_300_K_per_cm3": 1.1e+21, "conduction_bottom_at": "L", "distance_to_the_next_conduction_band_of_its_spin_eV": 0.0, "distance_to_the_conduction_bottom_of_the_other_spin_eV": 0.24, "hole_mass_mₑ": 7.2, "hole_masses_by_direction_mₑ": {"in the ab plane": 6.1, "along c": 11}, "hole_density_of_states_mass_mₑ": 9.2, "effective_density_of_valence_states_at_300_K_per_cm3": 7.1e+20, "valence_top_at": "M", "distance_to_the_next_valence_band_of_its_spin_eV": 0.01, "distance_to_the_valence_top_of_the_other_spin_eV": 0.01}, "ground_state": {"method": "r²SCAN+U+rVV10", "program": "dft", "energy_above_hull_meV_per_atom": 34, "magnetic_order": "ferromagnetic", "kind_of_order_is_decided_in_this_method": false}, "notes_on_the_results": {"notes": ["The remaining notes are on the crystal's structure and ground state.", "The magnetic order is undecided, since the lowest states are too close to rank with confidence."], "on_the_method": {"known_error": "We have no test on magnets or on bands as narrow as its electrons' and holes', whose masses depend strongly on the functional and the U, and whose real carriers often hop as small polarons."}}, "run_times": {"this_property": ["r²SCAN+U+rVV10 single point with band energies, 5 runs (9 atoms, 192 k-points, spin-polarised): from 16 s (bands at 40 k-points) to 85 s (bands at 140 k-points) on 16 vCPUs, summing to 3.2 min.", "BoltzTraP2, band interpolation and Boltzmann transport (9 atoms, 12 bands, 331 irreducible k-points): 8 s on 4 vCPUs (AMD EPYC).", "Together these used 51 vCPU-minutes."]}}